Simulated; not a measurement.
{"formula": "RbBrF2", "space_group": "R-3m", "property": "effective masses", "method": {"name": "r²SCAN without spin–orbit coupling or phonons, as the bare bands' conductivity masses, averaged over each edge's carriers at 300 K", "program": "The DFT code and BoltzTraP2 26.3.1", "known_error": "We have no test on bands as narrow as its holes', whose masses depend strongly on the functional, and whose real carriers often hop as small polarons, while in our tests the electrons' masses of 12 semiconductors were 8% off HSE06's."}, "notes": ["A carrier's mass is the harmonic mean over directions.", "The distance to the next band is the least at one k-point, among the states within 0.1 eV of the edge.", "Spin–orbit coupling splits a degenerate valence top, and can make the holes' density-of-states mass lighter.", "Coordinates of k are in the reciprocal axes of the conventional cell.", "The remaining notes are on the crystal's structure and ground state.", "The gap of a halide in r²SCAN is typically 25 to 35% too narrow, by our tests."], "values": {"electron_mass_mₑ": 1.2, "electron_masses_by_direction_mₑ": {"in the ab plane": 1.7, "along c": 0.79}, "electron_density_of_states_mass_mₑ": 1.3, "effective_density_of_conduction_states_at_300_K_per_cm3": 3.6e+19, "conduction_bottom_at": "zone-boundary point k = (0, 0, 1.5)", "distance_to_the_next_conduction_band_eV": 2.83, "hole_mass_mₑ": 5.8, "hole_masses_by_direction_mₑ": {"in the ab plane": 5.3, "along c": 6.9}, "hole_density_of_states_mass_mₑ": 8.2, "effective_density_of_valence_states_at_300_K_per_cm3": 5.9e+20, "valence_top_at": "Γ", "distance_to_the_next_valence_band_eV": 0.0}, "structure": {"cell": {"a": 4.617, "c": 17.557}, "sites": [["Rb", "3a", 0, 0, 0], ["Br", "3b", 0, 0, 0.5], ["F", "6c", 0, 0, 0.3874]], "relaxed_in": "r²SCAN", "starting_structure": "a calculated one from the Open Quantum Materials Database"}, "ground_state": {"method": "r²SCAN", "program": "dft", "energy_above_hull_meV_per_atom": 0, "magnetic_order": "none"}, "notes_on_the_results": {"notes": ["Two bands meet at the valence top, to within 5 meV."]}, "run_times": {"this_property": ["r²SCAN single point with band energies, 5 runs (4 atoms, 108 k-points): from 3 s (bands at 41 k-points) to 6 s (bands at 320 k-points) on 4 vCPUs (AMD EPYC), summing to 23 s.", "BoltzTraP2, band interpolation and Boltzmann transport (4 atoms, 3 bands, 344 irreducible k-points): 6 s on 4 vCPUs (Intel Xeon).", "Together these used 1.9 vCPU-minutes."]}}